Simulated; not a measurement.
{"formula": "Cd5(BO3)3Cl", "space_group": "Cm", "property": "orbital make-up of the electronic states", "method": {"name": "r²SCAN, with Löwdin's projections of the states", "program": "our DFT code", "known_error": "In our tests on 61 crystals, our DFT code and VASP agreed within 0.05 eV on a centre and 1 point on a share nine times in ten, but another choice of orbitals often changes a share by 10 to 60% of itself, and typically moves a centre by 0.1 eV, or by 0.3 for an early metal's d and 0.7 for a metal's p."}, "notes": ["Our DFT code projects the states on free atoms' orbitals, made orthogonal by Löwdin's method, and our own script averages over energy, so counts and shares are approximate.", "A shell's centre is the mean energy of the middle 80% of its filled states, over all its element's atoms, and its marks are the means around their 10% and 90% points. Its count includes its share of the bonds, so a formally empty shell has one too.", "What a shell has below the lowest energy that is counted, as in the 2s bands of N, O and F, is left out, so its count can be short.", "In our tests against measurement (in arXiv:1505.05245 and arXiv:2007.11150), r²SCAN put the d states of Zn and Cd 1.6 to 3.2 eV too high.", "Energies are from the valence-band top, and states are counted down to −12 eV, or −17 for Cd 4d. A shell may have gaps between its marks, so its centre is a mean and needn't be a level. Weight in a distant band can pull a mark far out, and the centre too.", "The shares of the highest filled and the lowest empty state are means over any states that are degenerate with them. Those within 0.3 eV can differ, since a flatter band nearby can outweigh that state.", "The remaining notes are on the crystal's structure and ground state.", "The gap of an oxide of Zn, Cd, In or tetravalent Sn in r²SCAN is often half the real one."], "caution": "Some of these results are doubtful; see the notes after them.", "structure": {"cell": {"a": 8.208, "b": 16.065, "c": 3.487, "beta": 99.17}, "sites": [["Cd", "2a", 0, 0, 0], ["Cd", "4b", 0.0722, 0.3716, 0.2532], ["Cd", "4b", 0.1982, 0.1755, 0.6018], ["B", "2a", 0.332, 0, 0.6603], ["B", "4b", 0.3796, 0.3012, 0.0217], ["O", "2a", 0.1619, 0, 0.564], ["O", "4b", 0.0181, 0.1479, 0.0365], ["O", "4b", 0.2271, 0.3202, 0.8112], ["O", "4b", 0.3892, 0.2278, 0.2287], ["O", "4b", 0.4101, 0.076, 0.7047], ["Cl", "2a", 0.7615, 0, 0.3975]], "relaxed_in": "r²SCAN", "starting_structure": "a measured one from the Crystallography Open Database"}, "values": {"filled_shells": {"Cd 4d": {"electrons_per_atom": 10.0, "centre_eV": -6.55, "lower_mark_eV": -7.2, "upper_mark_eV": -4.7}, "B 2p": {"electrons_per_atom": 1.0, "centre_eV": -4.4, "lower_mark_eV": -6.9, "upper_mark_eV": -2.5}, "O 2p": {"electrons_per_atom": 5.1, "centre_eV": -2.81, "lower_mark_eV": -6.5, "upper_mark_eV": -0.5}, "Cl 3p": {"electrons_per_atom": 5.6, "centre_eV": -3.08, "lower_mark_eV": -5.8, "upper_mark_eV": -1.2}}, "shares_within_0.3_eV_of_the_valence_band_top_percent": {"O 2p": 91, "Cd 4d": 5, "Cl 3p": 2, "the rest": 2}, "shares_within_0.3_eV_of_the_conduction_band_bottom_percent": {"O 2p": 6, "Cl 3p": 1, "the rest": 93}, "shares_of_the_highest_filled_state_percent": {"O 2p": 85, "Cd 4d": 7, "Cl 3p": 6, "the rest": 2}, "shares_of_the_lowest_empty_state_percent": {"O 2p": 3, "the rest": 96}}, "ground_state": {"method": "r²SCAN", "program": "our DFT code", "energy_above_hull_meV_per_atom": 4, "magnetic_order": "none"}, "notes_on_the_results": {"notes": ["The rest of the states lies in shells that aren't named, such as most elements' outer s, or in no orbital, as between the atoms. At the conduction-band bottom it is so large that the named shells are a poor description. Most metals' empty p shells aren't projected on, so their neighbours' counts and shares take in part of that weight."]}, "run_times": {"this_property": ["Our DFT code, r²SCAN single point with density of states (18 atoms, 112 k-points, 1,024-point k-mesh for the density of states): 61 s on 16 vCPUs (AMD EPYC)."]}}